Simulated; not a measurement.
{"formula": "VSi2", "space_group": "P6_422", "property": "sound speeds, the Debye temperature, and rough estimates of the thermal conductivity", "method": {"name": "Christoffel's equation for sound, starting from the crystal as relaxed in vdW-DF2", "program": "VASP 6.6.1", "run_in": "vdW-DF2", "by_quantity": ["Debye temperature, longitudinal speed of sound, transverse speed of sound: vdW-DF2, from the elastic constants"], "in_general": "The elastic constants, from strained cells in the ground state's own method, give the speeds and the Debye temperature. Cahill's model gives the conductivity of a glass, and Slack's formula a rough one for the crystal, with no scattering calculated and the anharmonicity guessed from Poisson's ratio. In our test on 51 measured crystals, with r²SCAN's elastic constants, Slack's was typically off by a factor of 2.6, either way. The ground state's own program gives the stresses. Our own scripts fit the elastic constants to them, and apply the published formulas."}, "structure": {"cell": {"a": 4.664, "c": 6.442}, "sites": [["V", "3c", 0.5, 0, 0], ["Si", "6i", 0.1621, 0.3242, 0]], "relaxed_in": "vdW-DF2", "starting_structure": "a measured one from the Crystallography Open Database"}, "values": {"longitudinal_sound_speed_of_a_polycrystal_in_km/s": 8.38, "shear_sound_speed_of_a_polycrystal_in_km/s": 5.37, "Debye_mean_of_the_sound_speeds_in_km/s": 5.9, "highest_sound_speed_in_any_direction_in_km/s": 9.18, "lowest_sound_speed_in_any_direction_in_km/s": 5.28, "acoustic_impedance_of_a_polycrystal_in_MRayl": 36.8, "Debye_temperature_from_the_elastic_constants_in_K": 738, "least_lattice_thermal_conductivity_at_300_K_by_Cahill's_model_in_W/(m_K)": 1.4, "lattice_thermal_conductivity_at_300_K_by_Slack's_formula_in_W/(m_K)": null}, "notes_on_the_results": {"notes": ["Sound, from the elastic constants by VASP's vdW-DF2: in a polycrystal 8.38 km/s lengthwise and 5.37 in shear, from a bulk modulus of 139 GPa, a shear modulus of 127 GPa and a density of 4.40 g/cm³. Its acoustic impedance is 36.8 MRayl.", "The three waves' speeds in km/s are 8.14, 5.35 and 5.28 along a; 9.18, 5.28 and 5.28 along c. Over all directions they range from 5.28 to 9.18.", "Debye temperature: 738 K, from a mean speed of 5.90 km/s, which is over the single crystal's directions and weights the slowest waves most.", "Cahill's model gives 1.40 W/(m K) at 300 K for the conductivity that its lattice would have as a glass, which is roughly the least that it could have.", "In vdW-DF2 it is a metal, whose electrons carry and scatter heat, so Slack's estimate is left out."]}, "run_times": {"this_calculation": ["The learned potential PET-OMat, finite-difference Hessian to precondition DFT's relaxation, 4 runs (9 atoms): 7 to 8 s each on 4 vCPUs (AMD EPYC), summing to 30 s.", "VASP, vdW-DF2 relaxation in a fixed cell for the elastic constants, 4 runs (9 atoms, 1,521 k-points): from 2.6 min (2 steps) to 14 min (3 steps) on 16 vCPUs (AMD EPYC), summing to 30 min.", "Together these used 8.0 vCPU-hours."]}}